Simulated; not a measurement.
{"formula": "CaPd15Bi4", "space_group": "P4/mmm", "property": "Bader charges", "method": {"name": "r²SCAN, with Bader's analysis of the density", "program": "our DFT code", "known_error": "In our tests on over 100 crystals, our DFT code's and VASP's mean charges of an element differed by 0.01 e in the median, and by about 0.3 e at most, in perchlorates, where our DFT code's match a calculation with all the electrons."}, "notes": ["Sites are numbered by element in the order of the structure's list, and are given only where an element's atoms differ by 0.05 e or more.", "A Bader charge is not an oxidation state: in a salt it's usually smaller, and in an alloy it also counts how the atoms share the space.", "Our own script averages the atoms' charges, and gives any maximum of the density on a bond between two like atoms of a non-metal or metalloid to those atoms.", "Electrons between the atoms, as in an electride, count as an atom's unless the density has a maximum there.", "The values leave out spin–orbit coupling."], "structure": {"cell": {"a": 4.108, "c": 20.386}, "sites": [["Ca", "1a", 0, 0, 0], ["Pd", "1c", 0.5, 0.5, 0], ["Pd", "2e", 0, 0.5, 0.5], ["Pd", "2h", 0.5, 0.5, 0.2041], ["Pd", "2h", 0.5, 0.5, 0.4009], ["Pd", "4i", 0, 0.5, 0.1016], ["Pd", "4i", 0, 0.5, 0.3004], ["Bi", "2g", 0, 0, 0.1956], ["Bi", "2g", 0, 0, 0.399]], "relaxed_in": "r²SCAN", "starting_structure": "a calculated one from the Alexandria database"}, "values": {"mean_charges_e": {"Ca": 1.33, "Pd": -0.27, "Bi": 0.68}, "charges_of_unlike_sites_e": {"Pd1": -0.48, "Pd2": -0.21, "Pd3": -0.22, "Pd4": -0.21, "Pd5": -0.36, "Pd6": -0.21}, "mean_basin_volumes_Å3": {"Ca": 11.5, "Pd": 17.2, "Bi": 18.7}}, "ground_state": {"method": "r²SCAN", "program": "our DFT code", "energy_above_hull_meV_per_atom": 18, "magnetic_order": "none"}, "run_times": {"this_property": ["Our DFT code, r²SCAN single point with Bader charges (20 atoms, 676 k-points): 49 s on 16 vCPUs (Intel Xeon)."]}}